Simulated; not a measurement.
{"what": "The passage of one H₂O molecule from the gas through monolayer h-BN with a triangular 16-atom hole (ten B and six N) whose 12 rim atoms are replaced by O.", "series": ["Gases through monolayer h-BN with a triangular 16-atom hole (ten B and six N) whose 12 rim atoms are replaced by O (the gas changes)", "H₂O through openings in monolayer h-BN (the opening changes)"], "method": "Plane-wave PAW DFT in VASP 6.6.1, with Gaussian smearing of 0.01 eV, and a correction of the energy for the cell's dipole. Structures, and every value that names no other method, are from r²SCAN+rVV10 on Γ alone, at its own lattice constant. Structures, paths and vibrations are on quicker settings (450 eV, coarser grids and softer datasets), and the values under energies are single points at 500 eV. At each minimum and top the next lower total moment was tried too. So was the next higher, if the free guest and the empty sheet have that much, if moments were opposed, or if the gap for turning a spin was under 1.2 eV. Where a low-lying state had two or more unpaired electrons on separate atoms, one start with those opposed was tried as well. The values of HSE06+D3(BJ), rev-vdW-DF2, RPBE+D3(0) are single points at those structures, from r²SCAN+rVV10's lowest spin state and any of another total within 0.4 eV, and not their own minima or saddles. D3 is added by the library dftd3, with no three-body term. The periodic cell is neutral, with one guest, and the sheet free-standing, with no substrate or field. Spin is collinear, with no spin–orbit coupling. Energies are static, with no zero-point or thermal terms, except where they say so.", "search": "The learned potential PET-MAD-S 1.6 proposed the structures. It relaxed the gas from 36 random places and turns within the sheet, each at a fixed height and within 4.0 Å of the defect's middle, and from ten above it. From 2 of the lowest of those in which the gas and the sheet stayed whole, it pulled the gas out to both sides, which gave 2 whole ways through. r²SCAN+rVV10 followed the lowest from end to end, by our own optimiser: each image was relaxed across the path, with a spring to its proposed place, and the saddles of any highest humps were then converged with no spring. A saddle's order was tested only in the gas's own vibrations. Minima were relaxed in r²SCAN+rVV10 with every atom free and the cell fixed. No way was tried on which the gas comes out in pieces or changes atoms with the sheet, and reactions weren't searched for, so a lower route or minimum may exist.", "lab_check": "This kind missed four of its five marks against measurements, in r²SCAN+rVV10, one of them only for want of two rates. The barriers out of bilayer silica's cage for Ar, Kr and Xe are 1% under, 11% over and 22% over those that we infer from release temperatures on Ru (Zhong et al., Adv. Funct. Mater. 29, 1806583), so their rise from Ar to Xe is 57% too steep. Ten wells on graphene are 19% deeper in all than values scaled from graphite's, and neon's twice as deep. Three wells' heights are within 4%. Of twelve measured limits on rates through perfect sheets, ten are met, and for two we have no rate. We found no measured barrier for a known vacancy, boundary or hole, so those are unchecked.", "known_errors": "The search can miss a lower path or minimum. Eight random cases were searched again, harder and from another seed: seven gave the same within 2 meV, and one a top 16% higher. In cells 1.8 times as large, three cases on graphene and h-BN had tops and wells within 7%. The other functionals are at the main one's lattice constant, so part of their spread is strain. In graphene and h-BN, RPBE gains about 0.8 eV for each Å by which the sheet's bonds lengthen in all, which can be most of a low barrier, and rev-vdW-DF2 a third of that. On the chalcogenides that turns the relaxations' noise into up to 0.01 eV, or all of helium's well. ", "definitions": "Energies count from the free, relaxed gas and the empty sheet, unless they say otherwise. The path runs from above the sheet to below it. A height is that of the gas's centre of mass over the sheet's middle plane, as that lies about the opening. A well is a minimum in which the gas is whole, and none of its atoms lies within 1.2 times their covalent radii's sum of one of the sheet's. A minimum that fails that test counts as bonded, but for a noble gas's. The energy that is simply called the well's is that of the lowest before the path's first hump, or where the faces are alike or, as here, a flat sheet buckles by under 0.3 Å, of any deeper one after its last, whose mirror image would come first. One within the opening is any between the first and last humps, and can lie outside the sheet. The contacts are the shortest, and the tightest for the atoms' covalent radii, and needn't be whole shells. An element's widening is the mean move, away from the gas and within the sheet's plane, of its atom that is nearest to the gas and any up to 0.3 Å further. A tilt is the angle of the line from its O to the mean of its H from the upward normal.", "empty_sheet": {"cell": "B54O12N46", "lattice_constant_A": 2.498, "faces_are_alike": false, "widest_straight_channel_radius_to_the_nuclei_A": 3.88, "buckling_A": 0.17, "cell_moment_muB": 0, "gap_between_the_cells_levels_at_Γ_eV": {"r²SCAN+rVV10": 5.56, "HSE06+D3(BJ)": 6.05}, "about": "This is the lowest form that was found from starts near the plain cut. One whose atoms have hopped to other sites could be lower.", "largest_move_as_the_opening_relaxed_A": 0.14}, "free_gas": {"bonds_A": ["O–H 0.964", "O–H 0.964"], "moment_muB": 0}, "outcome": "In r²SCAN+rVV10 the top lies under the free gas, so it's a barrier only to a molecule that has settled in a well.", "energies": {"top_over_the_free_gas_eV": {"r²SCAN+rVV10": -0.293, "HSE06+D3(BJ)": -0.264, "rev-vdW-DF2": -0.268, "RPBE+D3(0)": -0.275}, "well_over_the_free_gas_eV": {"r²SCAN+rVV10": -0.36, "HSE06+D3(BJ)": -0.29, "rev-vdW-DF2": -0.32, "RPBE+D3(0)": -0.33}, "well_within_the_opening_over_the_free_gas_eV": {"r²SCAN+rVV10": -0.34, "HSE06+D3(BJ)": -0.29, "rev-vdW-DF2": -0.31, "RPBE+D3(0)": -0.32}, "top_over_the_well_eV": {"r²SCAN+rVV10": 0.071, "HSE06+D3(BJ)": 0.026, "rev-vdW-DF2": 0.054, "RPBE+D3(0)": 0.059}, "top_over_the_well_within_the_opening_eV": {"r²SCAN+rVV10": 0.045, "HSE06+D3(BJ)": 0.03, "rev-vdW-DF2": 0.041, "RPBE+D3(0)": 0.047}}, "agreement": {"top_over_the_free_gas": "The 4 functionals span 0.029 eV (10% of r²SCAN+rVV10's value), and agree on the sign.", "well_over_the_free_gas": "The 4 functionals span 0.070 eV (19% of r²SCAN+rVV10's value), and agree on the sign."}, "the_gas's_vibrations_per_cm": {"about": "Harmonic, with the sheet held still, and negative where imaginary. Those under about 100 are within the noise.", "free": [1612, 3812, 3924], "at_the_top": [71, 122, 320, 401, 451, 1620, 3764, 3859], "along_the_path": -42}, "what_zero_point_energy_would_add_to_the_top_eV": 0.078, "well_before_the_top": {"height_A": 2.03, "from_the_axis_A": 3.41, "tilt_degrees": 155, "own_bonds_A": ["O–H 0.970", "O–H 0.965"], "closest_contacts_A": ["H to O 2.19", "H to O 2.19"], "bader_charge_e": -0.01, "largest_move_of_a_sheet_atom_A": 0.1, "cell_moment_muB": 0, "gap_between_the_cells_levels_at_Γ_eV": {"r²SCAN+rVV10": 5.58, "HSE06+D3(BJ)": 6.07}}, "well_within_the_opening": {"height_A": 1.34, "from_the_axis_A": 2.15, "tilt_degrees": 169, "own_bonds_A": ["O–H 0.967", "O–H 0.967"], "closest_contacts_A": ["H to O 2.10", "H to O 2.11"], "bader_charge_e": -0.02, "widening_A": {"O": 0.0}, "largest_move_of_a_sheet_atom_A": 0.07, "cell_moment_muB": 0, "gap_between_the_cells_levels_at_Γ_eV": {"r²SCAN+rVV10": 5.11, "HSE06+D3(BJ)": 6.04}}, "top_of_the_path": {"height_A": -0.08, "from_the_axis_A": 1.42, "tilt_degrees": 88, "own_bonds_A": ["O–H 0.966", "O–H 0.966"], "closest_contacts_A": ["H to O 2.05", "H to O 2.05"], "bader_charge_e": -0.02, "widening_A": {"O": 0.0}, "largest_move_of_a_sheet_atom_A": 0.04, "cell_moment_muB": 0, "gap_between_the_cells_levels_at_Γ_eV": {"r²SCAN+rVV10": 4.86, "HSE06+D3(BJ)": 5.79}, "energy_of_deforming_the_sheet_alone_eV": 0.01}, "path": {"about": "In r²SCAN+rVV10 on the quicker settings, with the smearing's entropy. Here energies count from the first image, in which the gas is already near the sheet, at about -0.14 eV from the free gas. The images include the saddles that were climbed. The others are only roughly relaxed, on springs, and can lie a few per cent over those. Of two humps that mirror each other only one was climbed.", "images_height_A": [3.57, 3.03, 2.47, 1.99, 1.96, 1.64, 1.3, 0.94, 0.38, -0.08, -0.74, -1.13, -1.52, -1.86, -2.09, -2.2, -2.47, -3.03, -3.57], "images_eV": [0.0, -0.08, -0.18, -0.21, -0.16, -0.2, -0.2, -0.18, -0.16, -0.16, -0.17, -0.19, -0.2, -0.17, -0.17, -0.2, -0.2, -0.1, -0.02], "images_tilt_degrees": [151, 151, 153, 162, 175, 175, 161, 138, 112, 88, 56, 28, 16, 3, 4, 22, 34, 39, 41], "saddles": [{"height_A": -0.08, "eV": -0.16}]}, "structures": {"about": "Cartesian positions in Å, from r²SCAN+rVV10, of the guest and then of 30 of the sheet's atoms about its way.", "cell": [[19.986, 0.0, 0.0], [-9.993, 17.309, 0.0], [0.0, 0.0, 14.0]], "empty": ["B -2.45 4.35 -0.03", "O -1.22 3.69 -0.04", "N -2.48 5.79 0.01", "B 2.54 -4.30 -0.05", "O 2.58 -2.90 -0.06", "O 3.81 -0.78 -0.06", "B 0.00 4.35 -0.02", "O 1.22 3.69 -0.04", "B -1.24 6.51 0.03", "N 0.00 5.79 0.02", "B 3.76 -2.17 -0.04", "B 4.99 -0.05 -0.04", "O 5.03 1.33 -0.06", "B 2.45 4.35 -0.03", "O 3.66 3.69 -0.05", "N -6.25 -0.75 0.02", "N -3.77 -5.04 0.01", "B -6.26 -2.18 0.04", "N -5.01 -2.89 0.03", "B -4.99 -0.05 -0.02", "O -3.81 -0.78 -0.04", "B -6.19 2.09 -0.04", "O -5.03 1.33 -0.04", "B -2.54 -4.30 -0.03", "O -1.36 -5.02 -0.05", "B -3.76 -2.17 -0.02", "O -2.58 -2.90 -0.04", "B -4.91 4.31 -0.04", "O -3.66 3.69 -0.05", "O 1.36 -5.02 -0.07"], "well_before_the_top": ["O 2.97 1.73 2.01", "H 3.35 1.94 1.15", "H 2.15 1.26 1.80", "B -2.45 4.35 -0.07", "O -1.22 3.69 -0.10", "N -2.48 5.79 0.01", "B 2.54 -4.30 -0.06", "O 2.58 -2.90 -0.09", "O 3.81 -0.78 -0.10", "B 0.00 4.35 -0.06", "O 1.22 3.69 -0.11", "B -1.24 6.51 0.06", "N 0.00 5.79 0.03", "B 3.77 -2.17 -0.05", "B 4.99 -0.06 -0.07", "O 5.03 1.33 -0.13", "B 2.45 4.35 -0.07", "O 3.66 3.69 -0.13", "N -6.25 -0.75 0.01", "N -3.78 -5.04 0.02", "B -6.26 -2.18 0.06", "N -5.01 -2.90 0.04", "B -4.99 -0.05 -0.06", "O -3.81 -0.79 -0.08", "B -6.19 2.09 -0.09", "O -5.03 1.32 -0.10", "B -2.54 -4.30 -0.05", "O -1.37 -5.02 -0.09", "B -3.77 -2.17 -0.04", "O -2.58 -2.91 -0.08", "B -4.91 4.31 -0.09", "O -3.66 3.69 -0.11", "O 1.37 -5.02 -0.09"], "well_within_the_opening": ["O -1.85 1.06 1.35", "H -2.34 0.46 0.77", "H -1.57 1.78 0.78", "B -2.46 4.35 -0.05", "O -1.23 3.69 -0.07", "N -2.48 5.79 0.01", "B 2.54 -4.30 -0.05", "O 2.58 -2.90 -0.07", "O 3.81 -0.78 -0.07", "B 0.00 4.35 -0.03", "O 1.22 3.69 -0.07", "B -1.24 6.51 0.05", "N 0.00 5.79 0.03", "B 3.76 -2.17 -0.04", "B 4.99 -0.05 -0.05", "O 5.03 1.33 -0.08", "B 2.45 4.35 -0.05", "O 3.66 3.69 -0.08", "N -6.25 -0.75 0.00", "N -3.77 -5.04 0.00", "B -6.26 -2.18 0.05", "N -5.01 -2.89 0.03", "B -5.00 -0.05 -0.06", "O -3.80 -0.78 -0.08", "B -6.19 2.10 -0.09", "O -5.03 1.32 -0.11", "B -2.54 -4.30 -0.06", "O -1.36 -5.02 -0.09", "B -3.76 -2.18 -0.04", "O -2.58 -2.90 -0.08", "B -4.91 4.31 -0.08", "O -3.66 3.69 -0.11", "O 1.37 -5.02 -0.08"], "top_of_the_path": ["O -1.18 0.68 -0.13", "H -2.07 0.30 -0.11", "H -1.30 1.64 -0.11", "B -2.45 4.36 -0.04", "O -1.23 3.69 -0.06", "N -2.48 5.79 0.01", "B 2.54 -4.29 -0.05", "O 2.58 -2.91 -0.07", "O 3.81 -0.78 -0.08", "B 0.01 4.35 -0.03", "O 1.22 3.69 -0.06", "B -1.24 6.52 0.05", "N 0.00 5.79 0.03", "B 3.76 -2.17 -0.05", "B 4.99 -0.05 -0.06", "O 5.03 1.33 -0.08", "B 2.45 4.35 -0.04", "O 3.66 3.69 -0.07", "N -6.26 -0.75 0.01", "N -3.77 -5.04 0.01", "B -6.26 -2.18 0.04", "N -5.01 -2.89 0.03", "B -5.00 -0.05 -0.04", "O -3.81 -0.78 -0.06", "B -6.19 2.10 -0.06", "O -5.02 1.32 -0.07", "B -2.54 -4.30 -0.04", "O -1.36 -5.02 -0.07", "B -3.76 -2.18 -0.03", "O -2.58 -2.90 -0.06", "B -4.91 4.31 -0.06", "O -3.66 3.69 -0.07", "O 1.36 -5.02 -0.08"]}, "run_times": ["r²SCAN+rVV10 relaxations of the perfect sheet's unit in VASP, at eight lattice constants (2 atoms): 412 s on 8 vCPUs (AMD EPYC).", "starting structures, relaxed by the learned potential PET-MAD-S 1.6, 2 runs (112 atoms): 98 to 314 s each on 4 vCPUs (AMD EPYC).", "r²SCAN+rVV10 relaxation in VASP, with any trials of other spin states, 8 runs (112 to 115 atoms): 1,555 to 11,978 s each on 16 vCPUs (AMD EPYC, Intel Xeon).", "r²SCAN+rVV10 relaxation in VASP, with any trials of other spin states (3 atoms): 185 s on 8 vCPUs (AMD EPYC).", "a search for resting places and paths, by the learned potential PET-MAD-S 1.6 (115 atoms): 631 s on 8 vCPUs (Intel Xeon).", "r²SCAN+rVV10 relaxation of one image across its path, in VASP, 19 runs (115 atoms): 369 to 2,680 s each on 16 vCPUs (AMD EPYC, Intel Xeon).", "r²SCAN+rVV10 search for a saddle in VASP, with the guest's vibrations and any trials of other spin states there (115 atoms): 4,834 s on 16 vCPUs (AMD EPYC).", "r²SCAN+rVV10 search for a saddle in VASP, which didn't settle, 2 runs (115 atoms): 7,649 to 8,203 s each on 16 vCPUs (AMD EPYC).", "single points in VASP, with any trials of other spin states, by r²SCAN+rVV10, rev-vdW-DF2, RPBE+D3(0), 4 runs (112 to 115 atoms): 1,114 to 1,937 s each on 16 vCPUs (AMD EPYC, Intel Xeon).", "single points in VASP, with any trials of other spin states, by r²SCAN+rVV10, HSE06+D3(BJ), 4 runs (112 to 115 atoms): 1,261 to 1,644 s each on 32 vCPUs (AMD EPYC, Intel Xeon).", "single points in VASP, with any trials of other spin states, by r²SCAN+rVV10 (112 atoms): 672 s on 16 vCPUs (AMD EPYC).", "the guest's vibrations by finite differences, in r²SCAN+rVV10, in VASP (3 atoms): 719 s on 8 vCPUs (AMD EPYC).", "single points in VASP, with any trials of other spin states, by r²SCAN+rVV10, rev-vdW-DF2, RPBE+D3(0) (3 atoms): 281 s on 8 vCPUs (AMD EPYC).", "single points in VASP, with any trials of other spin states, by r²SCAN+rVV10, HSE06+D3(BJ) (3 atoms): 198 s on 8 vCPUs (AMD EPYC).", "single points in VASP, with any trials of other spin states, by r²SCAN+rVV10 (3 atoms): 125 s on 8 vCPUs (AMD EPYC)."]}